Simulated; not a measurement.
{"formula": "K2Te2", "space_group": "P6_3/mmc", "property": "phonon spectrum", "method": {"name": "harmonic phonons by finite displacements in r²SCAN+rVV10", "program": "The DFT code for the forces and phonopy 4.13 for the interpolation, with our own scripts for the force constants and sums", "known_error": "In our tests of r²SCAN on insulators without moments, the highest optical frequency at Γ, without any longitudinal shift, was typically 1.3% from the measured one (91 crystals) and the entropy at 298 K 1.2% (62), with nine in ten within about 6 and 4%, but one soft polar mode was 30% too low."}, "notes": ["The force constants are from frozen waves at 4 distinct wavevectors, on a superlattice that is at least 11 Å across.", "The LO–TO splitting is from Born charges and ε∞ found by perturbation theory with r²SCAN.", "The sums over the modes are given whether or not the crystal survives to each temperature, and leave out anharmonicity and thermal expansion.", "An instability between the calculated wavevectors could be missed, as could a weak one to a uniform strain.", "The Debye temperature is that of a Debye spectrum with the same mean frequency, and can lie far from the usual one, which rests on the sound waves.", "The dispersion's lines are in the reciprocal axes of the conventional cell, and run from Γ up to the wave that doubles the primitive cell. A point with * is interpolated, which is least sure for the lowest branches, and can make a real mode imaginary. At ζ = 0 the longitudinal modes have their shift for that direction.", "The values leave out spin–orbit coupling.", "The remaining notes are on the crystal's structure and ground state.", "A real form can lie above another if it is made at high pressure or temperature. DFT can also misrank two forms, as r²SCAN puts rutile above anatase, and hcp Co above bcc.", "Without spin–orbit coupling, a narrow gap in r²SCAN+rVV10 of a compound of Sb, Te, Hg or Tl can be too wide as well as too narrow.", "With spin–orbit coupling a gap in r²SCAN+rVV10 is usually too narrow, so it needn't be nearer the real one than the gap without."], "values": {"has_imaginary_modes": false, "highest_frequency_cm-1": 176, "optical_frequencies_at_gamma_cm-1": [35, 35, 45, 45, 45, 60, 60, 82, 100, 104, 107, 113, 113, 116, 116, 132, 132, 132, 132, 173, 175], "frequencies_at_zone_boundary_cm-1": {"A": [22, 22, 22, 22, 31, 31, 54, 54, 54, 54, 100, 100, 106, 106, 115, 115, 115, 115, 132, 132, 132, 132, 174, 174], "M": [25, 38, 40, 42, 43, 50, 56, 62, 66, 68, 81, 86, 99, 100, 104, 111, 116, 120, 129, 131, 137, 141, 175, 176], "L": [29, 29, 40, 40, 53, 53, 59, 59, 65, 65, 85, 85, 97, 97, 110, 110, 117, 117, 134, 134, 136, 136, 175, 175]}, "dispersion_cm-1": {"(ζ, 0, 0)": {"ζ = 0": [0, 0, 0, 35, 35, 45, 45, 45, 60, 60, 82, 100, 104, 107, 113, 116, 116, 119, 132, 132, 132, 149, 173, 175], "ζ = 1/8*": [11, 14, 25, 36, 37, 39, 44, 52, 60, 61, 82, 99, 101, 107, 112, 116, 116, 117, 132, 133, 133, 148, 173, 176], "ζ = 1/4*": [19, 22, 36, 39, 43, 43, 52, 54, 59, 63, 81, 96, 99, 105, 108, 114, 116, 117, 131, 134, 135, 145, 173, 176], "ζ = 3/8*": [24, 30, 41, 42, 42, 53, 56, 57, 65, 65, 81, 89, 99, 101, 105, 112, 116, 119, 131, 131, 136, 142, 174, 176], "ζ = 1/2": [25, 38, 40, 42, 43, 50, 56, 62, 66, 68, 81, 86, 99, 100, 104, 111, 116, 120, 129, 131, 137, 141, 175, 176]}, "(ζ, ζ, 0)": {"ζ = 0": [0, 0, 0, 35, 35, 45, 45, 45, 60, 60, 82, 100, 104, 107, 113, 116, 116, 119, 132, 132, 132, 149, 173, 175], "ζ = 1/6*": [23, 30, 34, 35, 48, 48, 56, 56, 59, 61, 81, 93, 99, 103, 109, 111, 117, 118, 131, 134, 138, 142, 174, 176], "ζ = 1/4*": [28, 40, 42, 44, 51, 51, 55, 60, 61, 65, 84, 86, 95, 98, 107, 108, 119, 120, 132, 133, 136, 139, 175, 176], "ζ = 1/3*": [36, 36, 49, 50, 50, 50, 60, 60, 60, 65, 82, 90, 90, 93, 107, 107, 120, 120, 132, 132, 134, 139, 175, 175], "ζ = 1/2": [25, 38, 40, 42, 43, 50, 56, 62, 66, 68, 81, 86, 99, 100, 104, 111, 116, 120, 129, 131, 137, 141, 175, 176]}, "(0, 0, ζ)": {"ζ = 0": [0, 0, 0, 35, 35, 45, 45, 45, 60, 60, 100, 101, 104, 107, 113, 113, 116, 116, 132, 132, 132, 132, 173, 175], "ζ = 1/8*": [6, 6, 8, 34, 34, 44, 46, 46, 60, 60, 100, 101, 104, 107, 114, 114, 116, 116, 132, 132, 132, 132, 173, 175], "ζ = 1/4*": [11, 11, 17, 30, 30, 41, 48, 48, 58, 58, 100, 101, 104, 107, 114, 114, 116, 116, 132, 132, 132, 132, 173, 175], "ζ = 3/8*": [17, 17, 24, 26, 26, 37, 51, 51, 56, 56, 100, 101, 105, 106, 114, 114, 115, 115, 132, 132, 132, 132, 173, 174], "ζ = 1/2": [22, 22, 22, 22, 31, 31, 54, 54, 54, 54, 100, 100, 106, 106, 115, 115, 115, 115, 132, 132, 132, 132, 174, 174]}}, "density_of_states": {"bin_width_cm-1": 10, "percent_of_modes": [0, 1, 5, 8, 8, 11, 8, 0, 7, 7, 6, 13, 0, 15, 2, 0, 0, 8]}, "mean_frequency_cm-1": 91, "mean_frequency_by_element_cm-1": {"K": 106, "Te": 75}, "debye_temperature_of_the_mean_frequency_K": 174, "widest_gap_cm-1": 24, "branch_groups": [{"branches": 10, "range_cm-1": [0, 68], "kinetic_energy_percent": {"Te": 86, "K": 14}}, {"branches": 8, "range_cm-1": [81, 120], "kinetic_energy_percent": {"K": 88, "Te": 12}}, {"branches": 4, "range_cm-1": [129, 149], "kinetic_energy_percent": {"K": 89, "Te": 11}}, {"branches": 2, "range_cm-1": [173, 176], "kinetic_energy_percent": {"Te": 97}}], "zero_point_energy_meV_per_atom": 16.9, "vibrational_free_energy_meV_per_atom": {"50 K": 15, "100 K": 5, "200 K": -28, "298 K": -74, "600 K": -258, "1000 K": -562}, "vibrational_entropy_J_per_K_mol_atoms": {"50 K": 11.1, "100 K": 23.8, "200 K": 39.6, "298 K": 49.3, "600 K": 66.5, "1000 K": 79.2}, "isochoric_heat_capacity_J_per_K_mol_atoms": {"50 K": 14.8, "100 K": 21.2, "200 K": 23.9, "298 K": 24.5, "600 K": 24.8, "1000 K": 24.9}, "isochoric_specific_heat_at_298_K_J_per_g_K": 0.293, "mean_on_site_force_constant_N_per_m": {"K": 28, "Te": 61}, "rms_displacement_along_one_axis_at_298_K_Å": {"K": 0.178, "Te": 0.169}, "rms_displacement_along_one_axis_at_0_K_Å": {"K": 0.069, "Te": 0.05}, "rms_displacement_by_axis_at_298_K_Å": {"K": {"c": 0.195, "perpendicular to c": 0.169}, "Te": {"c": 0.157, "perpendicular to c": 0.175}}}, "structure": {"cell": {"a": 5.557, "c": 12.147}, "sites": [["K", "2a", 0, 0, 0], ["K", "2c", "1/3", "2/3", 0.25], ["Te", "4f", "1/3", "2/3", 0.6342]], "relaxed_in": "r²SCAN+rVV10", "starting_structure": "a calculated one from the Materials Project"}, "ground_state": {"method": "r²SCAN+rVV10", "program": "dft", "energy_above_hull_meV_per_atom": 17, "magnetic_order": "none"}, "notes_on_the_results": {"notes": ["The optical frequencies at Γ are without the shift of the longitudinal modes, which takes none above the highest.", "The zone's boundary is listed only where a wave doubles the cell. The softest mode there has 79% of its kinetic energy on Te and 21% on K, and moves the atoms mostly perpendicular to c.", "The remaining notes are on the crystal's structure and ground state.", "The crystal lies 17 meV per atom above another structure of this formula, one built by analogy with a form of RbTe, in space group Pbam."]}, "run_times": {"this_property": ["r²SCAN+rVV10 single point (8 atoms, 256 k-points): 22 s on 4 vCPUs (AMD EPYC).", "r²SCAN+rVV10 single point, 17 runs: from 21 s (8 atoms, 256 k-points) to 49 s (16 atoms, 128 k-points) on 16 vCPUs, summing to 9.4 min.", "r²SCAN DFPT permittivity and Born charges with their ground state (8 atoms, 108 k-points, further k-points of its own for the field's response): 17 s on 16 vCPUs (AMD EPYC).", "phonopy, phonon spectrum and thermal properties from given force constants (8 atoms): 2 s on 4 vCPUs (AMD EPYC).", "phonopy, phonon density of states from given force constants (8 atoms): 2 s on 4 vCPUs (AMD EPYC).", "phonopy, phonon dispersion from given force constants (8 atoms): 2 s on 4 vCPUs (AMD EPYC).", "Together these used 2.6 vCPU-hours."]}}